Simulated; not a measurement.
{"property": "hyperfine couplings of a paramagnetic defect, as ESR and ENDOR would see them", "host": "4H-SiC", "formula": "SiC", "defect": "a vacancy of C next to a vacancy of Si", "symbol": "v_C–v_Si", "charge": -1, "spin_S": "1/2", "lies_on": "the quasi-cubic site of C and the quasi-cubic site of Si", "method": "Every coupling is calculated by DFT, and not measured, in the plane-wave PAW program VASP 6.6.1 (a patched build), with the tensors as in Szász, Hornos, Marsman and Gali (Phys. Rev. B 88, 075202). Each is under its method's name: the screened hybrid HSE06; DD-PBE0, an unscreened hybrid with a share of 1/ε∞ = 0.151 of exact exchange (with ε∞ from r²SCAN in our DFT code); the meta-GGA r²SCAN; or the GGA PBEsol. With less exact exchange a trapped carrier tends to spread further. The cell has 160 sites, on r²SCAN's lattice from our DFT code, with the Γ point alone, a cutoff of 400 eV and the PAW files C and Si_GW. The starting structure and the spin came from an earlier search over sites, shapes and spins, in r²SCAN and HSE06 in our DFT code. HSE06 relaxed it at that spin, aiming at forces under 0.05 eV/Å. Each method was then made self-consistent at that one structure and spin, from HSE06's orbitals. To show the one k-point's error, which is probably smaller in the hybrids, PBEsol was also run on a 2×2×2 Monkhorst–Pack mesh. The contact term includes VASP's perturbative term for the core's polarisation at C, which VASP finds with a GGA's potential in every method. It leaves out the frozen core's polarisation at Si. The calculation is scalar-relativistic, with no spin–orbit coupling, and so has no g shift and no orbital term. It has no vibrations either. Nuclear spins, moments and abundances are from EasySpin's table, after Stone (IAEA INDC(NDS)-0658 and 0650).", "lab_check": "For nuclei other than transition-metal guests' own, the method passed its check against 73 measured couplings of 45 centres: HSE06's median error in a coupling's size was 7%, with 65 within 30%. DD-PBE0's was 7%, r²SCAN's 10% and PBEsol's 19%. HSE06's median error in 16 measured quadrupole couplings' sizes was 8%, and 58 of 71 centres had the point group of their source's model. Signs weren't checked, and many of the measured values were read from abstracts or from others' tables. Another 8 measured centres have no finished calculation.", "known_error": "In tests in HSE06 on a few centres, the largest coupling of the atom with the most spin changed by up to 7% in a cell twice as large (5 centres, in SiC, AlN, Si₃N₄ and HfO₂), by up to 3% with a higher cutoff and finer grids (9 centres), and by under 1% when relaxed further (10). In the first two of those tests, weaker couplings changed by up to 11% and 6%. All of those were at the Γ point. For five more centres in smaller cells of InGaZnO₄, In₂O₃ and ZnO, three of them at a mean-value point, the higher cutoff and finer grids changed none by over 4%. In narrower gaps the spin reaches further, and the errors are larger: for Se⁺ in Si, in PBEsol, 512 sites on a mesh changed the nearest Si's coupling by about 20%, and a weaker one by over a factor of two. Each PAW file was tested on a few small radicals or free ions, against all-electron X2C in PySCF in the same functional, with the coupling's operator by our own code. Each isotope below has VASP's error in a for the worst test with s-like spin, and for the worst with pure p or d spin, whose a comes from polarisation alone, where there was such a test. Those errors are percentages of the all-electron HSE06 value, and a positive one lies on the side away from zero. With p or d spin, much of r²SCAN's and PBEsol's difference from HSE06 in a is this error in the core's treatment, so b and the atoms' spins compare the functionals more fairly. The field gradients weren't tested in that way. Quadrupole couplings of B, Zn, Ga, Ge and In may be somewhat off. Searching 61 defects again, with three times the random moves, found a lower state at 7 of their 183 stable charges (4%).", "definitions": "Couplings are for H = S·A·I, with the state's whole spin S, and include the sign of the isotope's magnetic moment. The isotropic part a is the contact term. The axial part b is half of the dipolar principal value of largest size, so an axial tensor has a + 2b along its axis and a − b across it. At g = 2, 28.0 MHz splits a line by 1 mT. Vzz is the electric field gradient's principal value of largest size, and η is |Vxx − Vyy|/|Vzz|. In the methods other than HSE06, b and Vzz are from the principal values whose axes lie nearest to HSE06's. An atom's spin is the net spin, in electrons, of all the space that is nearer to it than to any other atom, so a vacancy's is shared among its neighbours. The parts by angular momentum are those within its PAW sphere, which misses much of a diffuse orbital and can take in some of a neighbour's. Places are in Å from the defect's middle. They and the axes are in the Cartesian frame of the primitive cell below. A small v is a vacancy.", "notes": ["In PBEsol the spin has clearly less symmetry than the point group given, so the values there are means over unlike nuclei or directions."], "structure_in_HSE06": {"in_words": "A 4-fold site of Si is empty. A 4-fold site of C is empty. The two empty sites are 1.89 Å apart.", "atoms_as_element_x_y_z_spin": ["Si 0.00 1.78 1.60 0.00", "Si -1.55 -0.88 1.60 0.00", "Si 1.55 -0.88 1.60 0.00", "C -1.65 0.93 -1.61 0.09", "C 1.66 0.94 -1.61 0.09", "C 0.00 -1.95 -1.65 0.63"]}, "spin_on_all_atoms_by_element": {"HSE06": {"C": 0.97, "Si": 0.03}, "DD-PBE0": {"C": 0.96, "Si": 0.04}, "r²SCAN": {"C": 0.98, "Si": 0.02}, "PBEsol": {"C": 0.93, "Si": 0.07}, "PBEsol on the mesh": {"C": 0.92, "Si": 0.08}}, "isotopes": {"¹³C": {"I": "1/2", "γ/2π_MHz/T": 10.708, "natural_abundance_percent": 1.07, "tests_on_radicals": {"with s-like spin": {"all_electron_a_in_HSE06_MHz": 288, "VASP's_error_percent": {"HSE06": 1, "r²SCAN": 9, "PBEsol": 5}}, "with pure p spin": {"all_electron_a_in_HSE06_MHz": 83.2, "VASP's_error_percent": {"HSE06": 5, "r²SCAN": 40, "PBEsol": 19}}, "VASP's_error_in_b_in_HSE06_percent": 3}}, "²⁹Si": {"I": "1/2", "γ/2π_MHz/T": -8.465, "natural_abundance_percent": 4.6832, "tests_on_radicals": {"with s-like spin": {"all_electron_a_in_HSE06_MHz": -416, "VASP's_error_percent": {"HSE06": 1, "r²SCAN": -5, "PBEsol": 2}}, "with pure p spin": {"all_electron_a_in_HSE06_MHz": -145, "VASP's_error_percent": {"HSE06": 3, "r²SCAN": -15, "PBEsol": 8}}, "VASP's_error_in_b_in_HSE06_percent": -1}}}, "about_the_shells": "No symmetry was imposed on the runs. The approximate point group has those of the crystal's operations that keep the nearby atoms within 0.07 Å (0.2 Å in a flexible network, if its bonds match), and the main spins and their couplings within 15%, in HSE06 or on a mesh if one was run. Spins and tensors are averaged over it, since the supercell and its k-point often have less symmetry than the defect. Where they split like nuclei by more than that, the group found is too low. A shell is the nuclei of one element that lie about as far from the defect's middle and whose principal values match within about 5% of the largest, by symmetry or by chance. Its values are their mean, and its place, neighbours and axis are those of one of them. Only the defect's own atoms, those with the most spin and the most strongly coupled are given, and none that lies nearly as close to the defect's image in the next cell. The values are for one frozen structure, whose spin can be gathered on fewer atoms than ESR finds. A real centre that hops or tunnels between like distortions shows their average, and one on another of the host's sites may differ.", "approximate_point_group": "Cs", "shells": [{"nucleus": "¹³C", "count": 1, "role": "the one with the most spin in HSE06", "place_Å": "0.00 -1.95 -1.65", "neighbours": "3 Si at 1.82 to 1.84 Å", "spin_on_each_atom": {"HSE06": 0.631, "DD-PBE0": 0.582, "r²SCAN": 0.607, "PBEsol": 0.484, "PBEsol on the mesh": 0.478}, "spin_in_its_sphere_in_HSE06": {"s": 0.027, "p": 0.312}, "isotropic_a_MHz": {"HSE06": 117, "DD-PBE0": 103, "r²SCAN": 152, "PBEsol": 79.2, "PBEsol on the mesh": 79.2}, "core's_part_of_a_in_HSE06_MHz": -62.6, "axial_b_MHz": {"HSE06": 54.7, "DD-PBE0": 51.0, "r²SCAN": 54.4, "PBEsol": 41.8, "PBEsol on the mesh": 41.0}, "principal_values_in_HSE06_MHz": [226, 62.2, 62.2], "axis_of_b_in_HSE06": "0.00 0.95 0.30"}, {"nucleus": "¹³C", "count": 2, "place_Å": "-1.65 0.93 -1.61", "from_the_nearest_atom_with_the_most_spin_Å": 3.31, "neighbours": "3 Si at 1.78 to 1.81 Å", "spin_on_each_atom": {"HSE06": 0.09, "DD-PBE0": 0.104, "r²SCAN": 0.101, "PBEsol": 0.122, "PBEsol on the mesh": 0.121}, "spin_in_its_sphere_in_HSE06": {"s": 0.005, "p": 0.047}, "isotropic_a_MHz": {"HSE06": 24.3, "DD-PBE0": 24.6, "r²SCAN": 30.2, "PBEsol": 24.1, "PBEsol on the mesh": 25.9}, "core's_part_of_a_in_HSE06_MHz": -9.29, "axial_b_MHz": {"HSE06": 8.41, "DD-PBE0": 9.52, "r²SCAN": 9.41, "PBEsol": 10.6, "PBEsol on the mesh": 10.2}, "principal_values_in_HSE06_MHz": [41.1, 16.0, 15.8], "axis_of_b_in_HSE06": "0.72 -0.65 0.26"}, {"nucleus": "²⁹Si", "count": 2, "place_Å": "-1.55 -2.64 -0.96", "from_the_nearest_atom_with_the_most_spin_Å": 1.82, "neighbours": "4 C at 1.82 to 1.90 Å", "spin_on_each_atom": {"HSE06": 0.007, "DD-PBE0": 0.008, "r²SCAN": 0.004, "PBEsol": 0.01, "PBEsol on the mesh": 0.011}, "spin_in_its_sphere_in_HSE06": {"s": -0.004, "p": -0.007, "d": 0.011}, "isotropic_a_MHz": {"HSE06": 31.3, "DD-PBE0": 27.4, "r²SCAN": 29.8, "PBEsol": 20.7, "PBEsol on the mesh": 18.3}, "axial_b_MHz": {"HSE06": 0.77, "DD-PBE0": 0.62, "r²SCAN": 0.68, "PBEsol": 0.28, "PBEsol on the mesh": 0.35}, "principal_values_in_HSE06_MHz": [32.9, 31.0, 30.1], "axis_of_b_in_HSE06": "0.24 0.95 0.18"}, {"nucleus": "²⁹Si", "count": 1, "place_Å": "0.00 -1.76 -3.48", "from_the_nearest_atom_with_the_most_spin_Å": 1.84, "neighbours": "4 C at 1.84 to 1.90 Å", "spin_on_each_atom": {"HSE06": 0.01, "DD-PBE0": 0.011, "r²SCAN": 0.007, "PBEsol": 0.013, "PBEsol on the mesh": 0.012}, "spin_in_its_sphere_in_HSE06": {"s": -0.003, "p": -0.008, "d": 0.011}, "isotropic_a_MHz": {"HSE06": 29.4, "DD-PBE0": 25.6, "r²SCAN": 27.9, "PBEsol": 18.8, "PBEsol on the mesh": 18.9}, "axial_b_MHz": {"HSE06": 0.81, "DD-PBE0": 0.68, "r²SCAN": 0.81, "PBEsol": 0.5, "PBEsol on the mesh": 0.49}, "principal_values_in_HSE06_MHz": [31.0, 29.1, 28.1], "axis_of_b_in_HSE06": "0.00 0.56 0.83"}, {"nucleus": "¹³C", "count": 2, "place_Å": "1.55 -4.44 -1.56", "from_the_nearest_atom_with_the_most_spin_Å": 2.93, "neighbours": "4 Si at 1.88 to 1.90 Å", "spin_on_each_atom": {"HSE06": 0.038, "DD-PBE0": 0.038, "r²SCAN": 0.038, "PBEsol": 0.038, "PBEsol on the mesh": 0.034}, "spin_in_its_sphere_in_HSE06": {"s": 0.003, "p": 0.022}, "isotropic_a_MHz": {"HSE06": 14.6, "DD-PBE0": 12.9, "r²SCAN": 16.6, "PBEsol": 10.8, "PBEsol on the mesh": 14.0}, "core's_part_of_a_in_HSE06_MHz": -4.4, "axial_b_MHz": {"HSE06": 4.34, "DD-PBE0": 4.33, "r²SCAN": 4.49, "PBEsol": 4.21, "PBEsol on the mesh": 3.6}, "principal_values_in_HSE06_MHz": [23.3, 10.3, 10.2], "axis_of_b_in_HSE06": "-0.35 0.94 0.05"}, {"nucleus": "²⁹Si", "count": 2, "place_Å": "-1.54 0.88 -3.42", "from_the_nearest_atom_with_the_most_spin_Å": 3.67, "neighbours": "4 C at 1.81 to 1.91 Å", "spin_on_each_atom": {"HSE06": 0.001, "DD-PBE0": 0.002, "r²SCAN": 0.001, "PBEsol": 0.003, "PBEsol on the mesh": 0.003}, "spin_in_its_sphere_in_HSE06": {"p": -0.002, "d": 0.002}, "isotropic_a_MHz": {"HSE06": 5.46, "DD-PBE0": 5.66, "r²SCAN": 6.02, "PBEsol": 5.76, "PBEsol on the mesh": 5.82}, "axial_b_MHz": {"HSE06": -0.2, "DD-PBE0": -0.18, "r²SCAN": -0.21, "PBEsol": -0.16, "PBEsol on the mesh": -0.13}, "principal_values_in_HSE06_MHz": [5.72, 5.6, 5.05], "axis_of_b_in_HSE06": "-0.43 0.84 -0.34"}, {"nucleus": "²⁹Si", "count": 2, "place_Å": "-3.05 0.02 -0.98", "from_the_nearest_atom_with_the_most_spin_Å": 3.69, "neighbours": "4 C at 1.78 to 1.91 Å", "spin_on_each_atom": {"HSE06": -0.001, "DD-PBE0": -0.001, "r²SCAN": -0.001, "PBEsol": 0.001, "PBEsol on the mesh": 0.002}, "spin_in_its_sphere_in_HSE06": {"p": -0.001, "d": 0.001}, "isotropic_a_MHz": {"HSE06": 4.97, "DD-PBE0": 5.21, "r²SCAN": 5.52, "PBEsol": 5.17, "PBEsol on the mesh": 4.91}, "axial_b_MHz": {"HSE06": -0.27, "DD-PBE0": -0.24, "r²SCAN": -0.27, "PBEsol": -0.18, "PBEsol on the mesh": -0.18}, "principal_values_in_HSE06_MHz": [5.32, 5.14, 4.43], "axis_of_b_in_HSE06": "0.94 -0.30 -0.17"}, {"nucleus": "²⁹Si", "count": 2, "place_Å": "-1.52 2.60 -0.98", "from_the_nearest_atom_with_the_most_spin_Å": 4.84, "neighbours": "4 C at 1.80 to 1.92 Å", "spin_on_each_atom": {"HSE06": 0.005, "DD-PBE0": 0.005, "r²SCAN": 0.005, "PBEsol": 0.007, "PBEsol on the mesh": 0.008}, "spin_in_its_sphere_in_HSE06": {"d": 0.003}, "isotropic_a_MHz": {"PBEsol": 3.34, "PBEsol on the mesh": -0.11}, "axial_b_MHz": {"HSE06": -0.66, "DD-PBE0": -0.71, "r²SCAN": -0.68, "PBEsol": -0.75, "PBEsol on the mesh": -0.64}, "principal_values_in_HSE06_MHz": [4.41, 4.27, 2.37], "axis_of_b_in_HSE06": "0.18 0.90 0.39"}], "agreement_between_methods": {"about": "Each is against HSE06. The overlap is 1 − Σ|s − s′|/Σ(|s| + |s′|) over all atoms, and is 1 where their spins are the same. The counts and the mean are over the shells above that have a principal value of 5 MHz or more in HSE06, and the mean is of the changes' sizes, in the principal value whose axis lies nearest to that of HSE06's largest.", "DD-PBE0": {"overlap_of_the_atoms'_spins": 0.95, "shells_with_the_same_sign_of_a": "7 of 7", "same_strongest_shell": true, "mean_change_in_the_largest_principal_value_percent": 8}, "r²SCAN": {"overlap_of_the_atoms'_spins": 0.96, "shells_with_the_same_sign_of_a": "7 of 7", "same_strongest_shell": true, "mean_change_in_the_largest_principal_value_percent": 11}, "PBEsol": {"overlap_of_the_atoms'_spins": 0.86, "shells_with_the_same_sign_of_a": "7 of 7", "same_strongest_shell": true, "mean_change_in_the_largest_principal_value_percent": 19}}, "host_crystal": {"space_group": "P6_3mc", "primitive_cell_Å": ["3.0779 0.0000 0.0000", "-1.5390 2.6655 0.0000", "0.0000 0.0000 10.0772"], "supercell_matrix": [[0, 4, 0], [2, -1, -1], [-5, -2, 0]], "nearest_image_Å": 12.3}, "run_times": ["a rough start in PBEsol or PBEsol+U, an HSE06 relaxation, and the couplings in HSE06 and then in the three other methods, and in PBEsol on a mesh, in VASP (158 atoms): 3,592 s on 16 vCPUs (AMD EPYC)."]}